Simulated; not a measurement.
{"formula": "FrBiCdCl6", "space_group": "P312", "property": "refractive index and optical absorption", "method": {"name": "r²SCAN with spin–orbit coupling, by independent particles, with the shift that would give HSE06's gap without the coupling, and without excitons, local fields or phonons", "program": "dft", "known_error": "In our tests it missed 15 measured gaps of compounds of Tl, Pb or Bi by 0.4 eV on average, mostly too low, and eight refractive indices were 4% too high."}, "notes": ["Each transition is smeared by 0.1 eV, which limits how well an onset is placed.", "The remaining notes are on the crystal's structure and ground state.", "Nearly all the compounds of Fr from which the hull is built are copies of like elements' compounds, so a missing competing phase is likelier than usual.", "Without spin–orbit coupling, the gap in r²SCAN+rVV10 of a compound of Pb, Bi or Po can be far wider than the real one, as it is in PbTe and Bi₂Te₃.", "With spin–orbit coupling a gap in r²SCAN+rVV10 is usually too narrow, so it needn't be nearer the real one than the gap without."], "values": {"refractive_index_at_long_wavelengths": 1.81, "electronic_permittivity": 3.26, "refractive_index_at_589_nm": 1.87, "refractive_index_at_589_nm_by_polarisation": {"across c": 1.87, "along c": 1.85}, "birefringence_at_long_wavelengths": 0.016, "birefringence_at_589_nm": 0.021, "abbe_number": 17, "onset_of_direct_absorption_at_1_per_μm_eV": 3.9, "onset_above_band_gap_eV": 0.05, "onset_of_direct_absorption_at_10_per_μm_eV": 3.9, "direct_absorption_at_589_nm_per_μm": 0, "efficiency_of_an_ideal_solar_cell_0.5_μm_thick_by_direct_absorption_percent": 0.1}, "structure": {"cell": {"a": 6.946, "c": 7.792}, "sites": [["Fr", "1a", 0, 0, 0], ["Bi", "1d", "1/3", "2/3", 0.5], ["Cd", "1f", "2/3", "1/3", 0.5], ["Cl", "6l", 0.3796, 0.0094, 0.6985]], "relaxed_in": "r²SCAN+rVV10", "starting_structure": "a guess, made by putting other elements into another crystal's structure, with its cell estimated from like compounds, by learned potentials and a fit to DFT's volumes"}, "ground_state": {"method": "r²SCAN+rVV10", "program": "dft", "energy_above_hull_meV_per_atom": 40, "magnetic_order": "none"}, "notes_on_the_results": {"notes": ["Every transition is moved up by 0.52 eV, which without the coupling would make the least direct gap 5.08 eV, as in HSE06. The coupling narrows r²SCAN's least direct gap by 1.18 eV, to 3.38 eV, which the shift makes 3.90 eV. It narrows r²SCAN's band gap by 1.17 eV, and the same change turns the 5.03 eV in HSE06 into 3.86 eV.", "Up to 11 eV, the mean ε₂, smoothed by 0.1 eV, has 5 peaks, of which the lowest in energy and the most prominent are 3.3 at 4.1 eV, 2.6 at 5.3 eV, 3.6 at 6.0 eV and 3.9 at 7.1 eV.", "Without the coupling, by the same functional and shift, absorption would reach 1 per μm at 5.08 eV, which is 0.05 eV above its band gap of 5.03 eV; the index at 589 nm would be 1.82; the Abbe number would be 24.1; a film's efficiency would be 0.0%."]}, "run_times": {"this_property": ["r²SCAN single point, 2 runs (9 atoms): 7 s (48 k-points) and 29 s (150 k-points) on 4 vCPUs.", "r²SCAN single point with band energies, 2 runs (9 atoms, 48 k-points): 10 s (bands at 10 k-points) and 38 s (bands at 34 k-points) on 4 vCPUs.", "HSE06 single point with band energies (9 atoms, 3×3×3 k-mesh, bands at 6 k-points): 21 s on 16 vCPUs (AMD EPYC).", "r²SCAN+SOC single point with band energies (9 atoms, 48 k-points, with a search for the band edges over many further k-points): 79 s on 16 vCPUs (AMD EPYC).", "r²SCAN+SOC single point with independent-particle optics (9 atoms, 4×4×4 k-mesh, 16×16×16 k-mesh for the optics, 112 empty bands): 14 min on 32 vCPUs (AMD EPYC).", "r²SCAN single point with independent-particle optics (9 atoms, 4×4×4 k-mesh, 16×16×16 k-mesh for the optics, 56 empty bands): 4.8 min on 16 vCPUs (Intel Xeon).", "r²SCAN single point with independent-particle optics (9 atoms, 4×4×4 k-mesh, 56 empty bands, k·p interpolation between the k-points): 3.6 min on 4 vCPUs (AMD EPYC).", "Together these used 9.8 vCPU-hours."]}}